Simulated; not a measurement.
{"molecule": "Co(CO)2(NO)(NH3)", "what": "The cross section and rate for the ionisation of amminedicarbonyl(nitrosyl)cobalt by electrons, with its polarisability, in the gas", "formula": "C2H3CoN2O3", "ligands": {"CO": "carbonyl", "NO": "nitrosyl", "NH3": "ammine"}, "about": "Each species is calculated as one molecule in vacuum, in its lowest form found. Molecules are chosen to fill series, and some have never been made.", "series": ["The ions of Co(CO)2(NO)L (L neutral), in the gas"], "method": {"structure": "The lowest form found of the neutral, a singlet, from starts that the learned potential OrbMol-v2 proposed. It was relaxed in ωB97X-D3(BJ), in PySCF.", "cross_section": "The binary-encounter-Bethe (BEB) model of Kim and Rudd (Phys. Rev. A 50, 3954), a formula with no fitted constant, on the binding and kinetic energies of Hartree–Fock orbitals from PySCF 2.15.1. Those are in def2-TZVP. The level with the largest share (74%) of the orbital that ωB97X-D3(BJ)'s ion lacks is moved to ωB97M-V's vertical ionisation energy, as is any that lies above that, and the others keep Hartree–Fock's energies, which are often too deep. The rates depend strongly on those levels, so they're rougher than the peak. It's the total over all the ions that a collision gives, but leaves out excitation followed by autoionisation. Orbitals of like energies are listed together. Atoms beyond Ne have that basis uncontracted, and SBKJC core potentials, after Huo and Kim (Chem. Phys. Lett. 319, 576). Ionisation from those cores is left out.", "on_G₀W₀'s_levels": "The same sum, on ωB97X-D3(BJ)'s orbitals in that basis, with their binding energies from PySCF's G₀W₀ (density-fitted, by analytic continuation), and with no level moved. Each estimates a band of the photoelectron spectrum, without spin–orbit coupling, though beyond about 20 eV a real band often breaks up into satellites. Levels that DFT puts deeper than 40 eV only keep DFT's energies, and are marked so. A level's make-up is Löwdin's, in the free atoms' orbitals. Each spin has levels of its own, which only roughly stand for the ion's multiplets.", "dipole_and_polarisability": "ωB97M-V without its VV10 term, in PySCF, with all electrons in x2c-TZVPPall and diffuse functions. The polarisability is the electronic part alone, from the dipole in small static fields."}, "checks_against_measurements": ["On 1 measured peak cross section of a transition metal's compound, BEB on Hartree–Fock's levels is off by 0.30 Å² (2.0%), but that is too few to judge. BEB on G₀W₀'s levels is off by 9.7%.", "The rates, and the cross sections away from the peak, aren't checked.", "On 23 measured first photoelectron bands of transition metals' compounds (mostly closed shells), G₀W₀ is off by a mean of 0.25 eV (2.6%) and at most 0.7 eV, which passes the limit of 5% that was set beforehand. Their deeper levels aren't checked.", "On 16 measured polarisabilities (of hydrides, halides, three metallocenes and OsO4), ωB97M-V is off by a mean of 0.31 Å³ (3.6%), which passes the limit of 6% that was set beforehand, as do its trends. It had no case like this one, so this counts as unchecked."], "doubts": ["Some of these results are doubtful; see the notes after them."], "vertical_ionisation_energy_eV": {"ωB97M-V": 7.2, "PBE0-D3(BJ)": 7.34, "r²SCAN-D4": 7.55, "B2GP-PLYP-D3(BJ)": 7.95, "CCSD(T)": 7.36}, "Hartree–Fock_orbitals_[binding_eV,kinetic_eV,electrons]": [[8.0, 107.5, 1], [9.0, 90.1, 1], [9.2, 70.7, 1, "moved to the ionisation energy"], [10.3, 117.3, 1], [12.4, 83.6, 1], [12.4, 176.8, 1], [12.6, 71.0, 1], [13.2, 128.2, 1], [13.6, 88.7, 1], [13.8, 100.2, 1], [14.6, 44.8, 1], [15.9, 168.2, 1], [16.2, 147.5, 1], [17.0, 54.8, 3], [17.3, 81.3, 1], [17.5, 101.3, 2], [17.7, 67.0, 1], [17.8, 55.5, 3], [18.1, 116.3, 1], [18.2, 56.0, 3], [18.8, 50.5, 1], [19.2, 105.1, 1], [19.3, 37.8, 3], [19.3, 57.5, 1], [19.5, 140.3, 1], [21.9, 79.8, 2], [22.3, 69.6, 3], [26.0, 72.7, 1], [33.2, 49.2, 2], [38.4, 72.5, 1], [41.1, 77.6, 5], [76.2, 113.3, 3], [85.2, 116.3, 3], [120.1, 60.0, 1], [127.7, 61.0, 1], [309.5, 436.2, 4], [424.5, 601.9, 4], [561.3, 794.4, 6]], "BEB_cross_section_Å²": {"8 eV": 0.0647, "10 eV": 0.361, "12 eV": 0.724, "15 eV": 1.41, "20 eV": 3.07, "30 eV": 7.01, "50 eV": 11.2, "70 eV": 12.8, "100 eV": 13.4, "200 eV": 12.0, "500 eV": 7.83, "1000 eV": 4.97}, "its_peak": {"eV": 103, "Å²": 13.4}, "BEB_rate_coefficient_for_Maxwellian_electrons_m³_per_s": {"kT = 2 eV": {"value": 4.2e-16, "with_the_methods'_highest_and_lowest_ionisation_energies": [3.3e-16, 4.2e-16]}, "kT = 3 eV": {"value": 2.4e-15, "with_the_methods'_highest_and_lowest_ionisation_energies": [2.1e-15, 2.4e-15]}, "kT = 5 eV": {"value": 1.3e-14, "with_the_methods'_highest_and_lowest_ionisation_energies": [1.3e-14, 1.3e-14]}, "kT = 10 eV": {"value": 7.2e-14, "with_the_methods'_highest_and_lowest_ionisation_energies": [7e-14, 7.2e-14]}}, "on_G₀W₀'s_levels": {"G₀W₀_levels_[binding_eV,kinetic_eV,electrons,make-up]": [[7.4, 89.8, 2, "34% N 2p, 32% O 2p"], [7.6, 153.0, 1, "67% Co 3d"], [8.2, 164.8, 2, "70% Co 3d"], [8.3, 158.5, 2, "68% Co 3d"], [8.6, 163.6, 1, "63% Co 3d"], [9.3, 188.8, 2, "85% Co 3d"], [13.1, 50.7, 1, "80% N 2p"], [13.3, 71.7, 1, "68% N 2p, 21% Co 3d"], [13.9, 63.4, 1, "46% O 2p, 42% N 2p"], [14.0, 54.3, 1, "51% O 2p, 39% N 2p"], [14.4, 62.4, 1, "37% C 2s, 26% C 2p"], [14.6, 90.7, 1, "32% Co 3d, 22% C 2s"], [15.2, 70.9, 1, "39% O 2p"], [15.6, 57.0, 7, "57% O 2p"], [15.8, 56.1, 5, "60% O 2p, 26% C 2p"], [16.5, 66.0, 1, "44% O 2p"], [18.1, 37.5, 4, "65% N 2p, 30% H 1s"], [18.8, 69.3, 4, "50% O 2p, 21% C 2s"], [19.9, 73.0, 1, "36% N 2s, 20% O 2s"], [21.6, 74.7, 1, "40% N 2s, 22% O 2s"], [29.2, 50.1, 2, "60% N 2s, 35% H 1s"], [33.8, 75.1, 1, "48% O 2s, 26% N 2s"], [34.7, 78.5, 5, "56% O 2s"], [67.1, 113.8, 3, "99% Co 3p", "DFT's"], [69.6, 114.9, 3, "99% Co 3p", "DFT's"], [105.2, 60.0, 1, "97% Co 3s", "DFT's"], [107.5, 60.4, 1, "97% Co 3s", "DFT's"], [282.7, 435.4, 4, "99% C 1s", "DFT's"], [394.0, 601.4, 4, "100% N 1s", "DFT's"], [524.8, 793.7, 6, "100% O 1s", "DFT's"]], "BEB_cross_section_Å²": {"8 eV": 0.0805, "10 eV": 0.68, "12 eV": 1.36, "15 eV": 2.38, "20 eV": 5.18, "30 eV": 10.1, "50 eV": 14.9, "70 eV": 16.6, "100 eV": 17.1, "200 eV": 15.0, "500 eV": 9.71, "1000 eV": 6.14}, "its_peak": {"eV": 96, "Å²": 17.1}, "BEB_rate_coefficient_for_Maxwellian_electrons_m³_per_s": {"kT = 2 eV": 7.4e-16, "kT = 3 eV": 4.2e-15, "kT = 5 eV": 2.2e-14, "kT = 10 eV": 1.1e-13}, "agreement": "Its first level, at 7.42 eV, is 3% above ωB97M-V's vertical ionisation energy. Its peak is 28% above that on Hartree–Fock's levels, and its rate at kT = 3 eV is 72% above theirs."}, "in_ωB97M-V": {"dipole_moment_D": 5.41, "mean_polarisability_Å³": 13.3}, "atoms_in_ωB97X-D3(BJ)_Å": "Co 0.000 0.000 0.000; C -1.393 -0.673 -0.983; O -2.295 -1.109 -1.522; C 0.993 -1.501 0.346; O 1.564 -2.445 0.624; N -0.345 1.075 1.291; O -0.616 1.759 2.209; N 1.173 0.957 -1.502; H 0.678 1.768 -1.855; H 2.043 1.283 -1.097; H 1.403 0.368 -2.293", "notes_on_the_results": {"doubts": ["In ωB97M-V, Co(CO)2(NO)(NH3) is a mixture of spins (⟨S²⟩ is 1.12, against 0.00 for a pure singlet), and no energy is corrected for that.", "In ωB97M-V, Co(CO)2(NO)(NH3)⁺ at the neutral's structure is a mixture of spins (⟨S²⟩ is 1.44, against 0.75 for a pure doublet), and no energy is corrected for that.", "In B2GP-PLYP-D3(BJ), Co(CO)2(NO)(NH3)⁺ at the neutral's structure slid away from the electronic state that it started in."]}, "run_times": ["ωB97X-D3(BJ) relaxations of a neutral species, with its vibrations, and its single points in four functionals and with spin–orbit coupling, and its ions at that structure, its Hartree–Fock orbitals and its dipole in small fields, in PySCF (11 atoms): 1,728 s on 8 vCPUs (AMD EPYC).", "ωB97X-D3(BJ) single points of a neutral and its cation, with the neutral's Hartree–Fock orbitals and G0W0 levels, in PySCF (11 atoms): 652 s on 8 vCPUs (AMD EPYC)."]}